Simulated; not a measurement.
{"formula": "Cu2CoSiS4", "space_group": "Pmn2_1", "property": "relaxed structure and formation energy", "method": {"name": "r²SCAN", "program": "dft", "known_error": "On compounds other than oxides and halides in our tests, it missed measured formation enthalpies by 0.06 eV per atom and volumes by 1.6% on average. Its competing phases and elements may have used any of our builds. Put on one zero, their energies agreed within 0.13 meV per atom in nine of ten, but about one magnetic run in fifty ended in another state."}, "notes": ["A learned potential took the relaxation's first steps, and DFT finished it. No distortion of lower symmetry was looked for, except any that an order of spins or orbitals brings, so the crystal may be unstable against one.", "The hull is built from a list of measured and predicted phases of these elements, in the same method. Most of those were relaxed by a learned potential and then loosely by DFT, which in a few left the potential's cell as it was.", "In our tests the cohesive energies of 22 transition metals missed by 0.4 eV per atom on average, and a compound carries its elements' errors in proportion.", "A label such as S1 counts that element's sites, in the structure's order.", "Its gap is called direct or indirect in the zone of the magnetic cell, which is twice as large as the crystal's primitive cell and folds its bands.", "r²SCAN can choose the wrong magnetic order, or give one to a crystal that really has none."], "caution": "Some of these results are doubtful; see the notes after them.", "values": {"formation_energy_eV_per_atom": -0.563, "energy_above_hull_meV_per_atom": 0, "cohesive_energy_eV_per_atom": 4.19, "band_gap_eV": 0.79, "gap_is_direct": false, "least_direct_gap_eV": 0.88, "density_g_per_cm3": 4.04, "volume_Å3_per_atom": 17.61, "magnetic_order": "antiferromagnetic", "kind_of_order_is_decided_in_this_method": true, "net_moment_μB_per_formula_unit": 0.0, "dimensions_of_bonding": 3, "is_polar": true, "nearest_neighbours_Å": {"Si–S": 2.14, "Co–S": 2.26, "Cu–S": 2.27}, "neighbours": {"Cu": "4 S at 2.27 to 2.30 Å [CuS₄ tetrahedron, angles 106 to 114°]", "Co": "4 S (1 at 2.26 and 3 at 2.31 Å) [CoS₄ tetrahedron]", "Si": "4 S (1 at 2.14, 1 at 2.15 and 2 at 2.16 Å) [SiS₄ tetrahedron]", "S1": "1 Si at 2.14 Å, 2 Cu at 2.29 Å and 1 Co at 2.31 Å", "S2": "1 Si at 2.15 Å, 1 Co at 2.26 Å and 2 Cu at 2.28 Å", "S3": "1 Si at 2.16 Å, 2 Cu at 2.27 and 2.30 Å and 1 Co at 2.31 Å"}, "shortest_distances_of_other_pairs_Å": {"Cu–Co": 3.56, "Cu–Cu": 3.61, "Cu–Si": 3.63, "Co–Si": 3.64}, "lowest_mixture_of_other_formulas": [{"formula": "Cu5Si2S7", "space_group": "C2", "share_of_atoms": 0.7, "formation_energy_eV_per_atom": -0.55, "structure_is_by_analogy": true}, {"formula": "CoS", "space_group": "F-43m", "share_of_atoms": 0.233, "formation_energy_eV_per_atom": -0.51, "structure_is_from": "our own calculations"}, {"formula": "SiS2", "space_group": "Ibam", "share_of_atoms": 0.05, "formation_energy_eV_per_atom": -0.759, "structure_is_from": "the Materials Project"}, {"formula": "CoSi", "space_group": "P2_13", "share_of_atoms": 0.017, "formation_energy_eV_per_atom": -0.479, "structure_is_from": "the Materials Project"}], "energy_above_that_mixture_meV_per_atom": -13}, "measured": ["Measured on Cu2CoSiS4 (tetragonal, I-42m): density 3.96 g/cm³ (calculated from X-ray cell).", "Measured on Cu2CoSiS4 (tetragonal, I-42m): density 3.9764 g/cm³ (calculated from X-ray cell).", "Measured on CoCu2SiS4 (I-42m): volume 17.87 Å³/atom (diffraction)."], "structure": {"cell": {"a": 7.284, "b": 6.354, "c": 6.088}, "sites": [["Cu", "4b", 0.2479, 0.1743, 0], ["Co", "2a", 0, 0.3458, 0.4861], ["Si", "2a", 0, 0.67, 0.9883], ["S", "2a", 0, 0.3551, 0.8653], ["S", "2a", 0, 0.6745, 0.342], ["S", "4b", 0.2404, 0.8338, 0.8722]], "relaxed_in": "r²SCAN", "before_relaxation": {"source": "a calculated one from the Open Quantum Materials Database", "space_group": "Pmn2_1", "cell": {"a": 7.3, "b": 6.364, "c": 6.101}, "sites": [["Cu", "4b", 0.2476, 0.1737, 0], ["Co", "2a", 0, 0.3472, 0.4885], ["Si", "2a", 0, 0.6697, 0.9894], ["S", "2a", 0, 0.3545, 0.8625], ["S", "2a", 0, 0.6725, 0.3451], ["S", "4b", 0.2445, 0.8304, 0.8749]]}}, "notes_on_the_results": {"notes": ["Through its 4 S, Cu shares corners with 4 Cu (Cu–S–Cu 104 to 111°), 4 Co and 4 Si. Through its 4 S, Co shares corners with 8 Cu and 4 Si. Through its 4 S, Si shares corners with 8 Cu and 4 Co.", "The formation energy is relative to fcc Cu, ferromagnetic fcc Co (lower in r²SCAN than its usual form), diamond Si and orthorhombic S₈.", "The Cu₅Si₂S₇ in the mixture lies 8 meV per atom below a measured form, which is in space group Cc (COD 2107232).", "Another structure of this formula, a measured one (COD 1533601) in space group I-42m, lies 1 meV per atom below the crystal, which counts as a tie, and has nearly the same volume.", "Without a U, the gap in r²SCAN of a compound with moments on an open d shell can be several times too narrow."]}, "run_times": {"relaxation_and_ground_state": ["The learned potential PET-OMat, first guess at the structure, which DFT may not use (16 atoms): 15 s on 4 vCPUs (AMD EPYC).", "r²SCAN single point, 7 runs (16 atoms): from 20 s (48 k-points, light settings) to 50 s (48 k-points, spin-polarised, light settings) on 4 vCPUs (AMD EPYC), summing to 4.4 min.", "r²SCAN single point, 12 runs (spin-polarised): from 16 s (32 atoms, 24 k-points, light settings) to 40 s (32 atoms, 75 k-points) on 16 vCPUs (AMD EPYC), summing to 4.5 min.", "r²SCAN relaxation (16 atoms, 72 k-points, spin-polarised, 5 steps): 25 s on 16 vCPUs (AMD EPYC).", "r²SCAN single point with band energies, 3 runs (32 atoms, 75 k-points, spin-polarised): from 52 s (bands at 15 k-points) to 1.7 min (bands at 69 k-points) on 16 vCPUs (AMD EPYC), summing to 4.0 min.", "Together these used 2.7 vCPU-hours."]}}